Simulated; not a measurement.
{"formula": "LuTa3O9", "space_group": "Pnma", "property": "refractive index and optical absorption", "method": {"name": "r²SCAN by independent particles, moved to HSE06's gap, without excitons, local fields, phonons or spin–orbit coupling", "program": "dft", "known_error": "In our tests on 54 crystals with direct gaps over 1.2 eV, it missed the refractive index measured below the gap by 3% on average, while Abbe numbers were about a quarter too high, and absorption near the edge was often only half the measured."}, "notes": ["r²SCAN puts lutetium's filled 4f level too high, so it may form the valence top here or mix into it, where a real crystal's doesn't.", "The onsets share the error of HSE06's gap. In our tests on 35 oxides of early transition metals to which it gave over 4 eV, HSE06's gap was always wider than the measured one, mostly an edge of absorption, by 1.0 eV on average.", "The remaining notes are on the crystal's structure and ground state.", "In a wide-gap oxide of Ti, V, Nb, Ta, Mo or W, the gap in r²SCAN is typically 0 to 15% below the measured edge of absorption, by our tests."], "caution": "The crystal's structure or ground state is in some doubt; see the notes after the results.", "values": {"refractive_index_at_long_wavelengths": 2.18, "electronic_permittivity": 4.77, "refractive_index_at_589_nm": 2.24, "refractive_index_at_589_nm_by_polarisation": {"along a": 2.24, "along b": 2.28, "along c": 2.2}, "birefringence_at_long_wavelengths": 0.07, "birefringence_at_589_nm": 0.081, "abbe_number": 32, "onset_of_direct_absorption_at_1_per_μm_eV": 4.74, "onset_above_band_gap_eV": 0.46, "onset_of_direct_absorption_at_10_per_μm_eV": 5.13, "direct_absorption_at_589_nm_per_μm": 0, "efficiency_of_an_ideal_solar_cell_0.5_μm_thick_by_direct_absorption_percent": 0.0}, "structure": {"cell": {"a": 6.365, "b": 7.535, "c": 12.423}, "sites": [["Lu", "4c", 0.0594, 0.25, 0.4651], ["Ta", "4a", 0, 0, 0], ["Ta", "8d", 0.1948, 0.0027, 0.7116], ["O", "4c", 0.1469, 0.25, 0.663], ["O", "4c", 0.3023, 0.25, 0.1903], ["O", "4c", 0.4226, 0.25, 0.4702], ["O", "8d", 0.0075, 0.0505, 0.8423], ["O", "8d", 0.1136, 0.0426, 0.3315], ["O", "8d", 0.2016, 0.534, 0.5344]], "relaxed_in": "r²SCAN", "starting_structure": "a calculated one from the Materials Project"}, "ground_state": {"method": "r²SCAN", "program": "dft", "energy_above_hull_meV_per_atom": 21, "magnetic_order": "none"}, "notes_on_the_results": {"notes": ["Every transition is moved up by 1.05 eV, which makes the least direct gap 4.29 eV, as in HSE06. That is also its band gap.", "The transition across r²SCAN's least direct gap, at Γ, is weak: its Kane energy 2|p|²/m is 0.03 eV, as a mean over polarisations (0.00 along a, 0.08 along b and 0.00 along c). The first transition at that point whose mean Kane energy is 1 eV or more lies 1.02 eV higher.", "Direct absorption that is under 1 per μm, but can still matter in a thick piece, begins at the least direct gap of 4.29 eV.", "Some polarisation reaches 1 per μm at 4.69 eV, and at 4.78 eV all of them do, a spread of 0.08 eV. By axis, it is first reached at 4.74 eV along a, 4.78 eV along b and 4.69 eV along c.", "Up to 11 eV, the mean ε₂, smoothed by 0.1 eV, has a peak of 6.3 at 6.5 eV.", "The remaining notes are on the crystal's structure and ground state.", "Another structure of this formula, one from the Materials Project in space group P2_1/m, lies 16 meV per atom below the crystal."]}, "run_times": {"this_property": ["HSE06 single point with band energies (52 atoms, 12 k-points, bands at 4 k-points): 41 s on 32 vCPUs (AMD EPYC).", "r²SCAN single point with independent-particle optics (52 atoms, 36 k-points, 18-point k-mesh for the optics, 453 bands, k·p interpolation between the k-points): 1.8 min on 16 vCPUs (AMD EPYC).", "r²SCAN single point with independent-particle optics (52 atoms, 36 k-points, 1 k-point for the optics, 156 empty bands): 44 s on 16 vCPUs (AMD EPYC).", "Together these used 63 vCPU-minutes."]}}